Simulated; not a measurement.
{"formula": "Y6SiP2Te3", "space_group": "C2/m", "property": "orbital make-up of the electronic states", "method": {"name": "r²SCAN+rVV10, with Löwdin's projections of the states", "program": "our DFT code", "known_error": "In our tests on 61 crystals, our DFT code and VASP agreed within 0.05 eV on a centre and 1 point on a share nine times in ten, but another choice of orbitals often changes a share by 10 to 60% of itself, and typically moves a centre by 0.1 eV, or by 0.3 for an early metal's d and 0.7 for a metal's p."}, "notes": ["Our DFT code projects the states on free atoms' orbitals, made orthogonal by Löwdin's method, and our own script averages over energy, so counts and shares are approximate.", "A shell's centre is the mean energy of the middle 80% of its filled states, over all its element's atoms, and its marks are the means around their 10% and 90% points. Its count includes its share of the bonds, so a formally empty shell has one too.", "Energies are from the Fermi level, and states are counted down to −17 eV. A shell may have gaps between its marks, so its centre is a mean and needn't be a level. Weight in a distant band can pull a mark far out, and the centre too.", "Densities of states are of both spins, and are converged to about 5%, except beside narrow peaks and in dips. Those at the Fermi level are averaged over about 0.1 eV, so beside a steep edge they take in its tail.", "The rest of the states lies in shells that aren't named, such as most elements' outer s, or in no orbital, as between the atoms. Most metals' empty p shells aren't projected on, so their neighbours' counts and shares take in part of that weight.", "The d shell of Y is wide enough to take in part of the neighbours' states, so its weight in the filled states and at the Fermi level can be too high.", "These states are calculated without spin–orbit coupling, which would split Te 5p."], "structure": {"cell": {"a": 18.454, "b": 4.149, "c": 8.499, "beta": 105.24}, "sites": [["Y", "4i", 0.159, 0, 0.1039], ["Y", "4i", 0.175, 0, 0.5633], ["Y", "4i", 0.4923, 0, 0.7676], ["Si", "2a", 0, 0, 0], ["P", "4i", 0.3324, 0, 0.6647], ["Te", "2c", 0, 0, 0.5], ["Te", "4i", 0.3327, 0, 0.1674]], "relaxed_in": "r²SCAN+rVV10", "starting_structure": "a calculated one from the Alexandria database"}, "values": {"filled_shells": {"Y 4d": {"electrons_per_atom": 2.0, "centre_eV": null, "lower_mark_eV": null, "upper_mark_eV": -0.6}, "Si 3p": {"electrons_per_atom": 3.3, "centre_eV": -1.85, "lower_mark_eV": -3.4, "upper_mark_eV": -1.2}, "P 3p": {"electrons_per_atom": 4.0, "centre_eV": -3.28, "lower_mark_eV": -4.6, "upper_mark_eV": -2.5}, "Te 5s": {"electrons_per_atom": 1.6, "centre_eV": -12.28, "lower_mark_eV": -12.7, "upper_mark_eV": -11.7}, "Te 5p": {"electrons_per_atom": 4.6, "centre_eV": -3.9, "lower_mark_eV": -5.1, "upper_mark_eV": -2.5}}, "states_at_the_fermi_level_per_eV_per_atom": 0.33, "mean_states_per_eV_per_atom_in_ranges_from_the_fermi_level": {"−1.5 to 0 eV": 0.19, "−0.3 to 0 eV": 0.28, "0 to 0.3 eV": 0.34, "0 to 1.5 eV": 0.44}, "shares_at_the_fermi_level_percent": {"Y 4d": 83, "Te 5p": 6, "Si 3p": 3, "P 3p": 3, "the rest": 5}, "states_at_the_fermi_level_per_eV_per_atom_of_its_element": {"Y 4d": 0.54, "Si 3p": 0.11, "P 3p": 0.056, "Te 5s": 0.003, "Te 5p": 0.08}}, "ground_state": {"method": "r²SCAN+rVV10", "program": "our DFT code", "energy_above_hull_meV_per_atom": 7, "magnetic_order": "none"}, "notes_on_the_results": {"notes": ["Part of Y 4d lies far down, among the s bands, which pull its lower mark down to −8.6 eV, and can pull its centre too, which comes out at −3.22 eV, so neither is given as a value.", "Within 1.5 eV of the Fermi level the density of states, per eV and atom and averaged over about 0.1 eV, is highest (0.61) at the upper end of that range. Within 1.5 eV of the Fermi level it is lowest (0.081) at −0.85 eV."]}, "run_times": {"this_property": ["Our DFT code, r²SCAN+rVV10 single point with density of states (12 atoms, 405 k-points, 2,048-point k-mesh for the density of states): 96 s on 16 vCPUs (AMD EPYC)."]}}